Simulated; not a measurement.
{"formula": "Cd4SeS3", "space_group": "R3m", "property": "point defect", "of": {"defect": "Se on Cd's site", "site": ["Cd", "3a", 0, 0, 0.4964]}, "method": {"name": "DD-RSH-CAM supercell at one k-point, with the atoms held where r²SCAN+rVV10 left them after a search in PBEsol, and corrected for its size", "program": "VASP 6.6.1, with our DFT code for the band gap and the permittivities, and pydefect 0.10.1 for the correction", "known_error": "This sort of defect wasn't checked systematically, but donors' levels deeper than 0.1 eV were 0.4 eV from measured ones on average, and anion vacancies' 0.2 eV."}, "notes": ["Charges from +4 to −2 were calculated, in a supercell of 56 atoms whose images lie 11.1 Å apart. There, at one mean-value k-point, away from Γ, VASP relaxed 27 defect structures with PBEsol, and then, with r²SCAN+rVV10, the best at each charge that the defect held. A relaxation stops, often at its first step in the second functional, once it is predicted to gain under 4 meV more in the first or 8 meV in the second, and that gain is counted. One that runs out of steps may have up to 50 meV left. The size correction (after Kumagai and Oba) uses a static permittivity of 9.2. Of three sites it is on the one that is lowest at a charge of +4, by 0.38 and 0.43 eV in PBEsol. Its other charges were started only there, and on another site its levels may differ. Of the four sites that Cd has, only three were calculated.", "The remaining notes are on the crystal's structure and ground state.", "The gap in r²SCAN+rVV10 is typically 20 to 30% too narrow, by our tests."], "caution": "Some of these results are doubtful; see the notes after them.", "values": {"host_band_gap_eV": 2.22, "stable_charges": [2, 1, 0, -1], "further_charges_may_be_stable": true, "transition_levels": [{"charges": "+2/+1", "above_valence_band_eV": 0.35, "below_conduction_band_eV": 1.88}, {"charges": "+1/0", "above_valence_band_eV": 0.71, "below_conduction_band_eV": 1.51}, {"charges": "0/-1", "above_valence_band_eV": 2.03, "below_conduction_band_eV": 0.19}]}, "structure": {"cell": {"a": 4.179, "c": 40.993}, "sites": [["Cd", "3a", 0, 0, 0], ["Cd", "3a", 0, 0, 0.2447], ["Cd", "3a", 0, 0, 0.4964], ["Cd", "3a", 0, 0, 0.7481], ["Se", "3a", 0, 0, 0.3091], ["S", "3a", 0, 0, 0.0617], ["S", "3a", 0, 0, 0.5582], ["S", "3a", 0, 0, 0.8099]], "relaxed_in": "r²SCAN+rVV10", "starting_structure": "a calculated one from the Alexandria database"}, "ground_state": {"method": "r²SCAN+rVV10", "program": "our DFT code", "energy_above_hull_meV_per_atom": 7, "magnetic_order": "none"}, "notes_on_the_results": {"notes": ["VASP then ran DD-RSH-CAM on five of the defect's structures and on the perfect cell, with the atoms held. Those are the states that were stable in r²SCAN or might become so, and the hybrid hasn't tested any other charge. The valence-band top is the perfect cell's highest level, moved by r²SCAN's step from its k-point to the true top, and the gap of 2.2 eV is DD-RSH-CAM's by our DFT code. DD-RSH-CAM's share of exact exchange falls from 100% at short range to 17% at long range, which is the inverse of the crystal's electronic permittivity, and is half way between at 0.4 Å.", "As the Fermi level rises through the gap, the defect's charge seems to go from +2 to +1, then 0, then −1. (+2/+1) lies 0.35 eV above the valence-band top and 1.88 eV below the conduction-band bottom. (+1/0) lies 0.71 eV above the valence-band top and 1.51 eV below the conduction-band bottom. (0/−1) lies 2.03 eV above the valence-band top and 0.19 eV below the conduction-band bottom.", "Counting from the valence-band top, the study from r²SCAN+rVV10's energies, in HSE06's gap of 1.7 eV, has (+1/0) at 0.37 eV; (0/−1) at 1.55 eV. That puts (+1/0) 1.34 eV and (0/−1) 0.16 eV below HSE06's conduction-band bottom.", "At a charge of +2, it has 4 S at 2.31 to 2.53 Å, where Cd had 4 S at 2.54 Å. At a charge of +1, with one unpaired electron and 79% of the atoms' spin on one Se and one S, it has 3 S at 2.34 to 2.49 Å, where Cd had 4 S at 2.54 Å (of which 1 S is now 3.04 Å away), and lies 0.5 Å off the site. At a charge of 0, it has 3 S at 2.41 to 2.49 Å, where Cd had 4 S at 2.54 Å (of which 1 S is now 3.38 Å away), and lies 0.9 Å off the site. At a charge of −1, with one unpaired electron and 70% of the atoms' spin on one Se, it has 2 S at 2.38 to 2.60 Å, where Cd had 4 S at 2.54 Å (of which 2 S are now 3.02 to 3.39 Å away), and lies 1.2 Å off the site.", "At a charge of +2, DD-RSH-CAM leaves a force of 0.7 eV/Å, net of any in the perfect cell, on an atom, so that state might gain up to some tenths of an eV by relaxing.", "Places off the site weren't searched at a charge of +4, and so small an ion may lie lower at one. Only the nearest neighbours are listed, so longer bonds may be left out.", "The study in r²SCAN has these doubts, which the hybrid hasn't tested. A separate search, for the crystal's doping limits, found this defect lower, with a formation energy at the valence-band top of 0.78 eV at a charge of +2 and 1.02 eV at +1, though perhaps on another site. So a stable charge or a level may be missing or wrong here.", "The remaining notes are on the crystal's structure and ground state.", "Another structure of this formula, one from Alexandria in space group Pmn2_1, lies 5 meV per atom below the crystal."]}, "run_times": {"this_property": ["Our DFT code, r²SCAN DFPT permittivity and Born charges with their ground state (8 atoms, 128 k-points, 432-point k-mesh for the density and further k-points of its own for the field's response): 58 s on 16 vCPUs (AMD EPYC).", "Our DFT code, RPA@r²SCAN dielectric matrix at one q-point with its ground state (8 atoms, 4 k-points, 862 empty bands, 150 eV screening cutoff): 16 s on 16 vCPUs (AMD EPYC).", "Our DFT code, DD-RSH-CAM single point (8 atoms, 100 k-points): 56 s on 16 vCPUs (AMD EPYC).", "Our DFT code, r²SCAN single point, 2 runs (8 atoms): 6 s (64 k-points) and 13 s (196 k-points) on 4 vCPUs (AMD EPYC).", "Our DFT code, r²SCAN single point with band energies, 3 runs (8 atoms): from 8 s (64 k-points, bands at 7 k-points) to 15 s (64 k-points, bands at 41 k-points) on 4 vCPUs (AMD EPYC), summing to 33 s.", "Our DFT code, HSE06 single point (8 atoms, 100 k-points): 40 s on 16 vCPUs (AMD EPYC).", "Our DFT code, r²SCAN DFPT Γ-point phonons, permittivity and Born charges with their ground state (8 atoms, 128 k-points, 432-point k-mesh for the density and further k-points of its own for the field's response): 83 s on 16 vCPUs (AMD EPYC).", "pydefect, finite-size charge corrections, 29 runs: 2 to 3 s each on 4 vCPUs, summing to 61 s.", "Its runs, timed or not, include those on the perfect crystal, and the semilocal search for the defect's structures."]}}